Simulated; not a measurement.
{"formula": "K2AgSnCl8", "space_group": "P-1", "property": "band gap", "method": {"name": "HSE06, without phonons or spin–orbit coupling, but for the values that name the coupling", "program": "dft", "known_error": "We have no test on such magnets, and in our tests on 44 magnetic insulators of 3d metals HSE06 missed the measured gap by 0.7 eV on average."}, "notes": ["Whether the gap is direct is judged in the zone of the magnetic cell, which is twice as large as the crystal's primitive cell and folds its bands.", "That is with the moments along c, and is only an estimate, since a magnet's band edges may be other states in the two methods.", "The remaining notes are on the crystal's structure and ground state.", "r²SCAN+rVV10 can choose the wrong magnetic order, or give one to a crystal that really has none."], "caution": "The crystal's structure or ground state is in some doubt; see the notes after the results.", "values": {"band_gap_eV": 1.62, "gap_type": "indirect", "least_direct_gap_eV": 1.67, "band_gap_with_spin_orbit_eV": 1.62, "sizes_of_the_largest_moments_within_atomic_spheres_μB": {"Ag": 0.41, "Cl": 0.13}}, "structure": {"cell": {"a": 6.52, "b": 7.212, "c": 7.966, "alpha": 77.68, "beta": 76.35, "gamma": 71.51}, "sites": [["K", "2i", 0.4041, 0.3642, 0.2873], ["Ag", "1a", 0, 0, 0], ["Sn", "1b", 0, 0, 0.5], ["Cl", "2i", 0.2514, 0.0163, 0.2091], ["Cl", "2i", 0.1733, 0.6479, 0.5642], ["Cl", "2i", 0.2527, 0.0769, 0.6387], ["Cl", "2i", 0.1851, 0.6579, 1.0073]], "relaxed_in": "r²SCAN+rVV10", "starting_structure": "a calculated one from the Alexandria database"}, "ground_state": {"method": "r²SCAN+rVV10", "program": "dft", "energy_above_hull_meV_per_atom": 68, "band_gap_eV": 0.66, "band_gap_with_spin_orbit_eV": 0.65, "magnetic_order": "antiferromagnetic"}, "notes_on_the_results": {"notes": ["Spin–orbit coupling doesn't change the gap in r²SCAN+rVV10 on this structure, and so is taken not to change HSE06's.", "The remaining notes are on the crystal's structure and ground state.", "The crystal's relaxation moved far from the starting structure."]}, "run_times": {"this_property": ["HSE06 single point with band energies (24 atoms, 12 k-points, bands at 7 k-points, spin-polarised): 56 s on 32 vCPUs (Intel Xeon)."]}}